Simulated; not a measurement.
{"formula": "Ba6Ge2I3Cl", "space_group": "C2/m", "property": "plasma frequency and Fermi velocity", "method": {"name": "r²SCAN+rVV10", "program": "The DFT code and BoltzTraP2 26.3.1", "known_error": "In our tests on 28 metals, its plasma frequencies missed the measured ones by 13% in the median and were mostly too high, most of all in the magnets Fe and FeSn, at 1.7 and 2.6 times the measured."}, "notes": ["BoltzTraP2 interpolated the bands from 7352 irreducible k-points. The sums over the Fermi surface are at 300 K, without spin–orbit coupling. The plasma frequency is Drude's, unscreened. All electrons are taken to have one mean free path λ, which isn't calculated. Correlations that make electrons heavier are left out."], "caution": "Some of these results are doubtful; see the notes after them.", "values": {"plasma_frequency_eV": 0.39, "rms_fermi_velocity_1e5_m_per_s": 1.52, "resistivity_times_mean_free_path_1e-16_ohm_m2": 547, "lowest_plasma_frequency_eV": 0.07, "highest_plasma_frequency_eV": 0.55, "resistivity_times_mean_free_path_along_best_axis_1e-16_ohm_m2": 268, "resistivity_times_mean_free_path_along_worst_axis_1e-16_ohm_m2": null}, "structure": {"cell": {"a": 21.7, "b": 4.859, "c": 9.844, "beta": 106.99}, "sites": [["Ba", "4i", 0.1641, 0, 0.6064], ["Ba", "4i", 0.1769, 0, 0.054], ["Ba", "4i", 0.4879, 0, 0.2643], ["Ge", "4i", 0.3412, 0, 0.1848], ["I", "2a", 0, 0, 0], ["I", "4i", 0.3381, 0, 0.6744], ["Cl", "2c", 0, 0, 0.5]], "relaxed_in": "r²SCAN+rVV10", "starting_structure": "a calculated one from the Alexandria database"}, "ground_state": {"method": "r²SCAN+rVV10", "program": "dft", "energy_above_hull_meV_per_atom": 42, "magnetic_order": "none"}, "notes_on_the_results": {"notes": ["The plasma frequency is 0.55 eV along b, 0.39 along c and 0.07 normal to the bc plane, with a root mean square of 0.39. On their own k-mesh, these sums have 0.10 states per eV and atom at the Fermi level.", "The resistivity times λ is 268 × 10⁻¹⁶ Ω m² along b, 603 along c and 10000 normal to the bc plane, with a harmonic mean of 547. A product of over 999 isn't given as a value, since it is only rough, and the k-mesh's noise can make it far too low.", "A plasma frequency under 0.2 eV may be mostly the k-mesh's noise.", "In this method it has few carriers, whose number rests on a slight overlap of the bands, so these figures are only rough.", "The remaining notes are on the crystal's structure and ground state.", "The ground state's bands, in r²SCAN+rVV10, touch or overlap only slightly, and that functional can close a real gap."]}, "run_times": {"this_property": ["r²SCAN+rVV10 single point with band energies, 13 runs (12 atoms, 96 k-points): from 27 s (bands at 50 k-points) to 6.8 min (bands at 2,450 k-points) on 16 vCPUs, summing to 30 min.", "BoltzTraP2, band interpolation and Boltzmann transport, 5 runs (12 atoms, 5 bands): from 3 s (50 irreducible k-points) to 34 s (2,430 irreducible k-points) on 4 vCPUs (AMD EPYC), summing to 49 s.", "BoltzTraP2, band interpolation and Boltzmann transport (12 atoms, 5 bands, 7,352 irreducible k-points): 2.1 min on 32 vCPUs (Intel Xeon).", "Together these used 9.1 vCPU-hours."]}}